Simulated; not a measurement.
{"formula": "CdBiSb", "space_group": "C2", "property": "band gap", "method": {"name": "HSE06, without phonons or spin–orbit coupling, but for the values that name the coupling", "program": "dft", "known_error": "In our tests HSE06 closed several narrow gaps, of up to 0.3 eV, and an optical one of 0.75 eV. A zero can also be false where the real crystal has a lower symmetry."}, "values": {"band_gap_eV": 0.0, "band_gap_with_spin_orbit_eV": 0.0}, "structure": {"cell": {"a": 4.702, "b": 12.471, "c": 6.32, "beta": 95.57}, "sites": [["Cd", "4c", 0.0053, 0, 0.2537], ["Bi", "4c", 0.0666, 0.6664, 0.7427], ["Sb", "4c", 0.0476, 0.354, 0.2318]], "relaxed_in": "r²SCAN+rVV10", "starting_structure": "a calculated one from the Alexandria database"}, "ground_state": {"method": "r²SCAN+rVV10", "program": "dft", "energy_above_hull_meV_per_atom": 103, "band_gap_eV": 0.0, "band_gap_with_spin_orbit_eV": 0.0, "magnetic_order": "none"}, "notes_on_the_results": {"notes": ["The valence and conduction bands overlap, by at least 0.28 eV.", "When HSE06 is made self-consistent with spin–orbit coupling, any gap is still under 0.05 eV.", "The remaining notes are on the crystal's structure and ground state.", "Spin–orbit coupling takes the ground state's density of states at the Fermi level from 0.10 to 0.13 per eV per atom."]}, "run_times": {"this_property": ["HSE06 single point with band energies (6 atoms, 96 k-points, bands at 10 k-points): 32 s on 16 vCPUs (AMD EPYC).", "HSE06+SOC single point with band energies (6 atoms, 96 k-points, bands at 3 k-points): 2.8 min on 32 vCPUs (AMD EPYC).", "Together these used 98 vCPU-minutes."]}}